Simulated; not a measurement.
{"formula": "Ti3TeS8", "space_group": "R-3m", "property": "electronic permittivity and Born charges", "method": {"name": "HSE06 perturbation theory, with the ions held, on the structure from r²SCAN+rVV10", "program": "dft", "known_error": "In our tests of HSE06 on 19 crystals without moments, the electronic permittivity was typically 2% from the measured one, and at worst 35% too low."}, "notes": ["The indices and the reflectance, at normal incidence, hold well below the gap and above the vibrations, and the polarisability is by Clausius and Mossotti's relation. A single permittivity is a mean over directions, and the single index and the reflectance follow from the mean electronic permittivity. The principal indices are listed lowest first, and the birefringence is their spread.", "Tensors have x along a and y in the plane of a and b, and a Born tensor is that of the atom at its site's listed position, with a row for each direction of the field. An element's sites are numbered in the structure's order.", "The values leave out spin–orbit coupling.", "The remaining notes are on the crystal's structure and ground state.", "Without spin–orbit coupling, a narrow gap in r²SCAN+rVV10 of a compound of Sb, Te, Hg or Tl can be too wide as well as too narrow."], "caution": "Some of these results are doubtful; see the notes after them.", "structure": {"cell": {"a": 7.069, "c": 17.687}, "sites": [["Ti", "9d", 0.5, 0, 0.5], ["Te", "3b", 0, 0, 0.5], ["S", "6c", 0, 0, 0.2442], ["S", "18h", 0.1582, 0.8418, 0.0871]], "relaxed_in": "r²SCAN+rVV10", "starting_structure": "a calculated one from the Alexandria database"}, "values": {"electronic_permittivity": 12.1, "refractive_index": 3.48, "principal_refractive_indices": [2.222, 3.968, 3.968], "birefringence": 1.746, "reflectance_below_the_gap": 0.307, "electronic_polarisability_Å3_per_formula_unit": 48.0, "electronic_permittivity_tensor": [[15.7, 0, 0], [0, 15.7, 0], [0, 0, 4.94]], "born_charges_e": [{"site": "Ti", "mean": 5.38, "tensor": [[7.44, 0, 0], [0, 7.34, 0.02], [0, 0.04, 1.38]]}, {"site": "Te", "mean": 6.62, "tensor": [[9.16, 0, 0], [0, 9.16, 0], [0, 0, 1.55]]}, {"site": "S1", "mean": -2.89, "tensor": [[-3.9, 0, 0], [0, -3.9, 0], [0, 0, -0.86]]}, {"site": "S2", "mean": -2.83, "tensor": [[-3.9, -0.04, 0.21], [-0.04, -3.94, -0.12], [-0.07, 0.04, -0.66]]}]}, "ground_state": {"method": "r²SCAN+rVV10", "program": "dft", "energy_above_hull_meV_per_atom": 60, "magnetic_order": "none"}, "notes_on_the_results": {"notes": ["Where the gap without exact exchange is narrow or closed, as it is here, HSE06's electronic permittivity can be far off.", "The structure's stability wasn't tested in HSE06. In r²SCAN+rVV10 a vibration at Γ is imaginary, at 62i cm⁻¹.", "The remaining notes are on the crystal's structure and ground state.", "The crystal's relaxation began in space group C2/m with 12 atoms in the primitive cell, and ended within 0.03 Å of the higher symmetry of space group R-3m."]}, "run_times": {"this_property": ["HSE06 single point (12 atoms, 3×3×3 k-mesh): 12 s on 16 vCPUs (Intel Xeon).", "HSE06 DFPT permittivity and Born charges with their ground state (12 atoms, 3×3×3 k-mesh, 6×6×6 k-mesh for the field's response in a reduced basis, 8×8×8 k-mesh for the sum of the electric susceptibility, 2×2×2 k-mesh for the exact exchange in that response): 19 min on 32 vCPUs (Intel Xeon).", "Together these used 10 vCPU-hours."]}}